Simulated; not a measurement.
{"formula": "CsNp3O9", "space_group": "P-1", "property": "orbital make-up of the electronic states", "method": {"name": "r²SCAN+U (U = 1 eV on Np), with Löwdin's projections of the states", "program": "dft", "known_error": "We haven't tested it with a U on an f shell, and without a U another choice of orbitals often changes a share by 10 to 60% of itself, and typically moves a centre by 0.1 eV, or by 0.3 for an early metal's d and 0.7 for a metal's p."}, "notes": ["The DFT code projects the states on free atoms' orbitals, made orthogonal by Löwdin's method, and our own script averages over energy, so counts and shares are approximate.", "A shell's centre is the mean energy of the middle 80% of its filled states, over all its element's atoms, and its marks are the means around their 10% and 90% points. Its count includes its share of the bonds, so a formally empty shell has one too.", "What a shell has below the lowest energy that is counted, as in the 2s bands of N, O and F, is left out, so its count can be short.", "Energies are from the valence-band top, and states are counted down to −12 eV, or −17 for Cs 5p. A shell may have gaps between its marks, so its centre is a mean and needn't be a level. Weight in a distant band can pull a mark far out, and the centre too.", "The U lowers the filled states of the shell that it acts on and raises the empty ones, so these figures depend on its size.", "In reality the 5f states of Np are much changed by spin–orbit coupling and by correlation, which are left out, so their figures are only a rough guide.", "The shares of the highest filled and the lowest empty state are means over any states that are degenerate with them. Those within 0.3 eV can differ, since a flatter band nearby can outweigh that state.", "The rest of the states lies in shells that aren't named, such as most elements' outer s, or in no orbital, as between the atoms. Most metals' empty p shells aren't projected on, so their neighbours' counts and shares take in part of that weight.", "The empty d shell of Cs isn't projected on, so the other atoms' shares take in part of that weight.", "The d shell of Np is wide enough to take in part of the neighbours' states, so its weight in the filled states can be too high.", "These states are calculated without spin–orbit coupling, which would split Cs 5p.", "The remaining notes are on the crystal's structure and ground state.", "The ground state's moments on neptunium are the spins alone, without the orbital moments that spin–orbit coupling brings. The real moments on neptunium, and their order, may be quite different, or they may vanish.", "With spin–orbit coupling a gap in r²SCAN+U is usually too narrow, so it needn't be nearer the real one than the gap without.", "r²SCAN+U can choose the wrong magnetic order, or give one to a crystal that really has none.", "With a U, an order of the f orbitals can distort a crystal far more than it really does."], "caution": "The crystal's structure or ground state is in some doubt; see the notes after the results.", "structure": {"cell": {"a": 4.149, "b": 7.966, "c": 8.017, "alpha": 60.83, "beta": 89.82, "gamma": 89.67}, "sites": [["Cs", "1a", 0, 0, 0], ["Np", "1e", 0.5, 0.5, 0], ["Np", "1f", 0.5, 0, 0.5], ["Np", "1h", 0.5, 0.5, 0.5], ["O", "1b", 0, 0, 0.5], ["O", "1c", 0, 0.5, 0], ["O", "1g", 0, 0.5, 0.5], ["O", "2i", 0.4945, 0.211, 0.5905], ["O", "2i", 0.4986, 0.5956, 0.1772], ["O", "2i", 0.4998, 0.196, 0.2275]], "relaxed_in": "r²SCAN+U (U = 1 eV on Np)", "starting_structure": "a calculated one from the Alexandria database"}, "values": {"filled_shells": {"Cs 5p": {"electrons_per_atom": 5.9, "centre_eV": -7.53, "lower_mark_eV": -7.8, "upper_mark_eV": -7.2}, "Np 6d": {"electrons_per_atom": 1.6, "centre_eV": -3.92, "lower_mark_eV": -5.0, "upper_mark_eV": -2.5}, "Np 5f": {"electrons_per_atom": 3.6, "centre_eV": -2.06, "lower_mark_eV": -3.7, "upper_mark_eV": -0.5}, "O 2p": {"electrons_per_atom": 4.5, "centre_eV": -2.93, "lower_mark_eV": -4.5, "upper_mark_eV": -1.4}}, "shares_within_0.3_eV_of_the_valence_band_top_percent": {"Np 5f": 72, "O 2p": 25, "Np 6d": 1, "the rest": 2}, "shares_within_0.3_eV_of_the_conduction_band_bottom_percent": {"Np 5f": 92, "O 2p": 5, "Np 6d": 1, "the rest": 2}, "shares_of_the_highest_filled_state_percent": {"Np 5f": 69, "O 2p": 27, "Np 6d": 1, "the rest": 2}, "shares_of_the_lowest_empty_state_percent": {"Np 5f": 95, "O 2p": 2, "the rest": 3}}, "ground_state": {"method": "r²SCAN+U", "program": "dft", "energy_above_hull_meV_per_atom": 0, "magnetic_order": "antiferromagnetic"}, "notes_on_the_results": {"notes": ["The highest energy at which Cs 5p holds most of the states is −7.20 eV, and the next band begins 1.60 eV above that.", "The remaining notes are on the crystal's structure and ground state.", "The crystal's structure is within 0.1 Å of space group P2/m.", "The crystal's relaxation began in space group P6/mmm with 13 atoms in the primitive cell, and didn't keep that symmetry.", "The electrons with a U may settle in several states, and this is the lowest that a search found in this cell."]}, "run_times": {"this_property": ["r²SCAN+U single point with density of states (26 atoms, 48 k-points, 448-point k-mesh for the density of states, spin-polarised): 3.9 min on 16 vCPUs (Intel Xeon)."]}}